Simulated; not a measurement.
{"formula": "Sc3BO6", "space_group": "Cmc2_1", "property": "refractive index and optical absorption", "method": {"name": "r²SCAN by independent particles, moved to HSE06's gap, without excitons, local fields, phonons or spin–orbit coupling", "program": "dft", "known_error": "In our tests on 54 crystals with direct gaps over 1.2 eV, it missed the refractive index measured below the gap by 3% on average, while Abbe numbers were about a quarter too high, and absorption near the edge was often only half the measured."}, "notes": ["Coordinates of k are in the reciprocal axes of the conventional cell.", "The remaining notes are on the crystal's structure and ground state.", "The gap in r²SCAN is typically 20 to 30% too narrow, by our tests."], "values": {"refractive_index_at_long_wavelengths": 1.97, "electronic_permittivity": 3.9, "refractive_index_at_589_nm": 2.01, "refractive_index_at_589_nm_by_polarisation": {"along a": 2.02, "along b": 1.98, "along c": 2.02}, "birefringence_at_long_wavelengths": 0.038, "birefringence_at_589_nm": 0.041, "abbe_number": 44, "onset_of_direct_absorption_at_1_per_μm_eV": 5.88, "onset_above_band_gap_eV": 0.26, "onset_of_direct_absorption_at_10_per_μm_eV": 6.28, "direct_absorption_at_589_nm_per_μm": 0, "efficiency_of_an_ideal_solar_cell_0.5_μm_thick_by_direct_absorption_percent": 0.0}, "structure": {"cell": {"a": 8.159, "b": 10.212, "c": 4.84}, "sites": [["Sc", "4a", 0, 0.1021, 0], ["Sc", "8b", 0.1903, 0.3933, 0.0569], ["B", "4a", 0, 0.3044, 0.6066], ["O", "4a", 0, 0.2942, 0.3001], ["O", "4a", 0, 0.4411, 0.72], ["O", "8b", 0.1447, 0.24, 0.742], ["O", "8b", 0.1617, 0.0198, 0.281]], "relaxed_in": "r²SCAN", "starting_structure": "a calculated one from the Alexandria database"}, "ground_state": {"method": "r²SCAN", "program": "dft", "energy_above_hull_meV_per_atom": 56, "magnetic_order": "none"}, "notes_on_the_results": {"notes": ["Every transition is moved up by 1.32 eV, which makes the least direct gap 5.64 eV, as in HSE06. That is also its band gap, to within 0.02 eV.", "The transition across r²SCAN's least direct gap, at the zone-boundary point k = (0, 1, 0), is weak: its Kane energy 2|p|²/m is 0.11 eV, as a mean over polarisations (0.00 along a, 0.00 along b and 0.32 along c). The first transition at that point whose mean Kane energy is 1 eV or more lies 1.44 eV higher.", "Some polarisation reaches 1 per μm at 5.71 eV, and at 6.19 eV all of them do, a spread of 0.47 eV. By axis, it is first reached at 6.05 eV along a, 6.19 eV along b and 5.71 eV along c.", "Up to 13 eV, the mean ε₂, smoothed, has a peak of 7.8 at 9.4 eV.", "The onsets share the error of HSE06's gap. In our tests on crystals other than halides to which it gave 4 to 6 eV, HSE06 missed 14 measured band gaps by 0.4 eV on average, nearly always too narrow, and 28 edges of absorption by as much, either way."]}, "run_times": {"this_property": ["HSE06 single point with band energies (20 atoms, 36 k-points, bands at 6 k-points): 27 s on 16 vCPUs (AMD EPYC).", "r²SCAN single point with independent-particle optics, 2 runs (20 atoms, 90 k-points): 23 s (1 k-point for the optics, 61 empty bands) and 7.5 min (80 empty bands) on 4 vCPUs (AMD EPYC).", "Together these used 39 vCPU-minutes."]}}